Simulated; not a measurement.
{"formula": "SrRhTeO6", "space_group": "P-31c", "property": "electric field gradients and quadrupole couplings", "method": {"name": "r²SCAN", "program": "dft", "known_error": "In our tests on 74 crystals, none a known magnet or with a U, 83 quadrupole couplings lay typically 10% from the measured ones, but small ones can be far off, and in four salts with nearly degenerate d orbitals Fe's Mössbauer splittings were mostly 1.6 to 3 times too large."}, "notes": ["The gradients are for atoms at rest. Vzz is the tensor's principal value of largest size. A coupling is the size of eQVzz/h, for the isotope's tabulated quadrupole moment Q (Stone, IAEA, INDC(NDS)-0833, 2021).", "Spin–orbit coupling is left out, which can move the gradients at and beside Te. In our tests it moved some heavy elements' by next to nothing, and Bi's in Bi₂Se₃ by over half.", "The remaining notes are on the crystal's structure and ground state.", "The magnetic orders were compared without spin–orbit coupling, which is strong on Rh, and can change which is lowest.", "r²SCAN can choose the wrong magnetic order, or give one to a crystal that really has none."], "caution": "The crystal's structure or ground state is in some doubt; see the notes after the results.", "structure": {"cell": {"a": 5.209, "c": 10.8}, "sites": [["Sr", "2b", 0, 0, 0], ["Rh", "2c", "1/3", "2/3", 0.25], ["Te", "2d", "2/3", "1/3", 0.25], ["O", "12i", 0.0073, 0.3778, 0.6494]], "relaxed_in": "r²SCAN", "starting_structure": "a calculated one from the Alexandria database"}, "values": {"sites": {"Sr": {"Vzz_1e21_V_per_m2": -5.48, "asymmetry": 0.41, "isotope": "87Sr", "quadrupole_coupling_size_MHz": 40.4, "highest_NQR_line_MHz": 6.65}, "Rh": {"Vzz_1e21_V_per_m2": -18.4, "asymmetry": 0.23}, "Te": {"Vzz_1e21_V_per_m2": 9.25, "asymmetry": 0.17}, "O": {"Vzz_1e21_V_per_m2": -11.5, "asymmetry": 0.74, "isotope": "17O", "quadrupole_coupling_size_MHz": 7.14, "highest_NQR_line_MHz": 1.97}}}, "ground_state": {"method": "r²SCAN", "program": "dft", "energy_above_hull_meV_per_atom": 9, "magnetic_order": "ferromagnetic", "kind_of_order_is_decided_in_this_method": false}, "notes_on_the_results": {"notes": ["By Löwdin's projections, O's p orbital along the axis of Vzz holds 1.86 electrons, and the two across it 1.57 each on average. These counts move charge from anions to cations, so they compare only between sites with like neighbours, and to about 0.03 electron. In our tests such counts followed large changes of a gradient, but not always those of about 10%.", "The gradients are those of the magnetic state, whose order, uneven filling of the orbitals or slight distortion can give a site a gradient or an asymmetry that the structure's symmetry forbids. Where it makes a site's atoms differ, the largest is given. Vzz runs from −11.5 to +7.7 at O. An NQR line leaves out the hyperfine field of that order, which would split it.", "The remaining notes are on the crystal's structure and ground state.", "The magnetic order is undecided, since the lowest states are too close to rank with confidence.", "The gap depends on the order: in r²SCAN and on the same k-points, another state, with opposed spins and no net moment, has a gap that is 0.10 eV wider.", "A distortion to a lower symmetry strains the crystal by up to 1.5% and shifts atoms by up to 0.04 Å, which is averaged out in the structure that is given.", "Without a U, the gap in r²SCAN of a compound with moments on an open d shell can be several times too narrow."]}, "run_times": {"this_property": ["r²SCAN single point with electric field gradients (18 atoms, 147 k-points, spin-polarised): 25 s on 16 vCPUs (AMD EPYC).", "r²SCAN single point (18 atoms, 147 k-points, spin-polarised): 27 s on 16 vCPUs (AMD EPYC).", "Together these used 14 vCPU-minutes."]}}